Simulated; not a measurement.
{"formula": "Ho2SbO2", "space_group": "I4/mmm", "property": "electron–phonon coupling and superconductivity", "method": {"name": "An attempt at harmonic phonons and their coupling to the electrons by linear response in r²SCAN, without spin–orbit coupling, and then at the isotropic Eliashberg equations, with an assumed μ* of 0.13, the conventional value (arXiv:cond-mat/9604124), which we take at the phonons' root mean square energy", "program": "our DFT code", "known_error": "In our tests, several metals that have been made had an imaginary phonon in PBEsol, and of the 48 that didn't, three had one in r²SCAN."}, "notes": ["Our DFT code relaxed the crystal again in r²SCAN, where its volume is the same. Linear response gave its harmonic phonons and their coupling to the electrons, on a mesh that stands for a supercell 11 Å wide. The electrons' smearing of 0.4 eV, with which the phonons were calculated, can hide a weak charge-density wave. For the sums over the Fermi surface, the phonons and their coupling were interpolated onto a much denser mesh.", "The 4f moments of Ho, which would break the pairs and could remove any transition, are left out.", "The remaining notes are on the crystal's structure and ground state.", "Ho is calculated as trivalent, with its 4f electrons held in the core, so their moment and levels are left out. Its PAW file is pslibrary's, regenerated with an added f projector that was set by agreement with VASP.", "The ground state's values with spin–orbit coupling are our DFT code's without it, plus the changes that VASP finds in r²SCAN, since our DFT code can't add it with our PAW files that hold 4f electrons in the core."], "caution": "Some of these results are doubtful; see the notes after them.", "structure": {"cell": {"a": 3.81, "c": 13.201}, "sites": [["Ho", "4e", 0, 0, 0.3337], ["Sb", "2a", 0, 0, 0], ["O", "4d", 0, 0.5, 0.25]], "relaxed_in": "r²SCAN", "starting_structure": "a calculated one from the Materials Project"}, "values": {"electron_phonon_coupling_lambda": null, "superconducting_temperature_without_4f_moments_K": null}, "ground_state": {"method": "r²SCAN", "program": "our DFT code", "energy_above_hull_meV_per_atom": 0, "magnetic_order_without_4f_moments": "none"}, "notes_on_the_results": {"notes": ["No value is given. In r²SCAN it has an imaginary harmonic phonon, of 4.1i meV at q = (0.2, 0.2, 0) in the reciprocal axes of the cell that is given. The crystal may distort, or be held by its atoms' own motion, or the functional may be wrong. A mode this small can also come from too few k-points. In that phonon, Sb has 92% of the atoms' mean square displacement. That displacement is 100% in the plane of a and b. Of the mean square motion between Sb and its nearest neighbours (Sb, O and Ho), 29% is along the bonds and the rest across them. There were 2 runs, in which the phonons' mesh, the k-points and the Fermi surface's mesh stood for supercells of the following widths. At 11, 34 and 84 Å, some phonons came out imaginary between the calculated wavevectors, and λ was 0.65. At 13, 40 and 106 Å, a calculated phonon was imaginary, at 4.1i meV. The last run that gave numbers is the one at 11, 34 and 84 Å.", "The run's numbers follow all the same. They may be far off.", "Coupling: λ = 0.65, with 0.12 states per eV per atom at r²SCAN's Fermi level. The phonons that couple have a logarithmic mean of 5.8 meV and a root mean square of 8.2 meV, so λ⟨ω²⟩ = 44 meV². That product goes inversely as the mass of the atoms that move, so it weighs light atoms most, and compares the strength of scattering only between crystals of like masses. The highest phonon is 78.7 meV.", "Phonons under 5.5 meV give half of λ. By wavevector, the 25% of the zone that couples most strongly gives half. The three lowest of the 15 branches give 95%. By the atoms that move, Ho gives 0.12, Sb gives 0.52 and O gives 0.01.", "Transition: the isotropic Eliashberg equations give 1.4 K with an assumed repulsion of μ* = 0.13 at the phonons' root mean square energy, 1.9 K with 0.10 and 0.95 K with 0.16. McMillan's formula gives 1.4 K, and Allen and Dynes's 1.5 K.", "The anisotropic equations, which let the gap vary over the Fermi surface as it can in a clean crystal, and follow the density of states away from the Fermi level, give 1.5 K. At a quarter of that temperature, the middle 90% of the states at the Fermi level have gaps of 0.15 to 0.26 meV, a spread of 50% of their mean.", "The coupling makes the electrons 1 + λ = 1.65 times as heavy, and with that their heat capacity over the temperature is γ = 2.39 mJ/(mol K²) per formula unit. The bands alone give a plasma energy of E = 4.9 eV and a Fermi speed of v = 1.18 × 10⁶ m/s, in the mean over directions. Without defects, the London penetration depth is then ħc√(1 + λ)/E = 52 nm. Mitrović's fit gives a superconducting gap of Δ = 0.211 meV for the isotropic transition, and so a coherence length of ħv/(πΔ(1 + λ)) = 713 nm.", "With an eighth of the points on the mesh for the Fermi surface, λ comes out 3% lower, and the transition 0.1 K lower. The full mesh's density of states is within 3% of the converged one. These numbers are from the run at 11, 34 and 84 Å. The phonons were calculated directly at none of the wavevectors that would double the primitive cell, so an instability there could be missed. The usual correction of the interpolated phonons, from a finer mesh of k-points, couldn't be had, so they are interpolated plainly, which can put λ a fifth or more off."]}, "run_times": {"this_property": ["Our DFT code, r²SCAN single point, 2 runs (5 atoms): 4 s (100 k-points) and 8 s (972 k-points) on 4 vCPUs (Intel Xeon).", "Our DFT code, r²SCAN relaxation (5 atoms, 400 k-points, 2 steps): 7 s on 4 vCPUs (Intel Xeon).", "Our DFT code, r²SCAN DFPT electron–phonon coupling with its ground state, Boltzmann resistivity and Eliashberg equations (5 atoms, 9×9×9 k-mesh, 3×3×3 q-mesh, 22×22×22 fine k- and q-mesh): 15 min on 60 vCPUs (AMD EPYC).", "Our DFT code, r²SCAN DFPT electron–phonon coupling with its ground state, Boltzmann resistivity and Eliashberg equations, stopped early after an imaginary phonon (5 atoms, 675 k-points, 25-point q-mesh): 1.7 min on 60 vCPUs (AMD EPYC).", "Together these used 17 vCPU-hours."]}}